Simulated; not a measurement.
{"film": "amorphous In–Ga oxide (In:Ga = 1:2)", "defect": "one added H", "series": "Added H atoms in amorphous In–Ga oxide (In:Ga = 1:2), from site to site", "method": "Plane-wave PAW DFT in our DFT code, at the one k-point (¼, ¼, ¼) and at the film's own fixed lattice. r²SCAN found the structures, with the middle of a smooth cutoff at 330 eV in the searches and then at 540 eV. HSE06, DD-PBE0 and HISS are single points at those structures, at 510 eV. DD-PBE0 has 1/ε∞ = 0.284 of exact exchange, by the film's calculated ε∞, and HISS is a double range-separated hybrid. An even number of electrons was relaxed without spin, and then tested for a lower magnetic state in r²SCAN, but in the hybrids only at saddles with a narrow gap. \"HSE06, relaxed\" is no single point, but has each structure converged again in HSE06. At each charge DFT relaxed starting structures about the site, and for a full shell that stayed there a learned potential proposed more. The lowest form at the site was taken, which needn't be the lowest in the cell. Where hops were searched, it then settled, step by step, into any lower minimum that it reaches with its electrons kept, either over less than 0.2 eV or, if that minimum is no hop away, by a way no higher than its lowest hop. Values are for the settled form unless they say otherwise. H was searched throughout one sphere, of radius 3.5 Å about an O, so its forms lie at different places. At +1 it's a hydroxyl. At −1 it was searched as H⁻ on metal, and separately as a hydroxyl beside two electrons that metals trap within 4.2 Å of the H, and a level takes the lower of those in each method unless it says otherwise. That second search mostly began by drawing two metals together as the O between them made way. It had no learned potential, hops or settling, so how fast its form arises is unknown, and charge 0 wasn't started from it. A formation energy has the Fermi level at the conduction edge, counts O from ½O₂ and H from ½H₂ at rest, and has Kumagai and Oba's correction for a charge's images. A level (q/q′) is the Fermi level at which those charges tie. Levels are counted from the same method's conduction edge in the perfect cell, with its atoms at rest, so a negative one is in the gap and a positive one in the band. That edge is at Γ, from a 2×2×2 mesh. Electrons that spread over more than a quarter of the atoms are the band's, and give no value. Atoms' shares and charges, lengths and harmonic wavenumbers are r²SCAN's. A free energy adds the ideal gas and three modes for each atom that comes or goes, and no other change in the film's vibrations or edges. To see whether the glass itself had relaxed, each full shell's form was undone, with any missing O put back in the best of up to 25 holes. A form one hop away wasn't, and may include such a gain. It's the end of one of the lowest few hops, and others may end lower. In, Ga and Zn count as bonded to O within 2.65, 2.35 and 2.5 Å, and to H within 2.45, 2.2 and 2.25. A bond to O is broken or made if it passes that by 0.15 Å on both sides. Coordinates are in Å from the O, the vacant site, the H or the middle of two H.", "film's_making": "The film is modelled by 8 cubic, periodic and stoichiometric cells of 180 atoms, with no surface and no hydrogen of their own. A learned potential cooled each from a melt, at 10 K/ps from 1,900 to 700 K, at no pressure. r²SCAN relaxed the cells to zero pressure, though a cube keeps a shear stress of about 1 GPa, and aged them: it put a vacancy (neutral, and +2) or a proton at each O, or a hydride beside each metal atom, relaxed, undid that and relaxed again, and kept any form that was over 0.04 eV lower with no O–O or metal–metal bond. A wider search can still find lower ones. A sputtered or ALD film isn't made so, and its structure may differ.", "known_errors": "At 34 sites r²SCAN's search was repeated with twice the effort and another seed. Of their 60 forms, 49 kept their energy within 0.05 eV. Seven came out lower, by up to 0.4 eV (about 30% of r²SCAN's gap), and four higher, by up to 0.75. Forms in five compositions were relaxed again in cells eight times as large, in r²SCAN at the lower cutoff and with no new search. Some bare vacancies then gave their electrons to the band, and fell by 0.4 to 1.5 eV (30% of r²SCAN's gap or more), so the small cell can hold forms that a film wouldn't. They were all three neutral ones whose filled level lay within 0.3 eV of the conduction edge, three of 13 from there to 0.7, and seven of nine at +1 within 0.6, but none of 13 deeper forms. With electrons kept at the defect, 39 levels moved by 0.05 eV (root mean square; 4% of that gap), and 81 formation energies by 0.06, but 20 others, in which more than five atoms move over 0.5 Å, by 0.18 (15%). At the same structures, 16 r²SCAN levels differed in VASP by 0.04 eV, and 40 formation energies by 0.07 (root mean squares; 3 and 5% of the gap). From each method's conduction edge, 29 levels lay on average 0.57 eV higher in r²SCAN than in the RPA with G₀W₀'s edge, and 0.40 higher in HSE06 (19 and 14% of G₀W₀'s gap). DD-PBE0's and HISS's differed from the RPA's by 2 and 5% of it (root mean squares), though their gaps are 17% wider. Those tests were made before the hydroxyl was searched at −1. With about twice the starts its energy stayed within 0.05 eV at 17 of 24 sites, fell at six, by up to 0.3 eV (about 25% of r²SCAN's gap), and rose at one, by 0.4. A site then also starts from the whole cell's other minima, which lowered about one in eight, by a median of 0.3 eV and up to 1.2. Others may be missed by as much. In cells eight times as large, 20 forms with two electrons trapped beside one H were relaxed again too. Five of the nine whose filled level lay over r²SCAN's conduction edge or within 0.3 eV of it gave them to the band, but none of 11 deeper ones. With their electrons kept, their levels moved by 0.05 eV (root mean square; 3% of r²SCAN's gap). With the hydroxyl, 13 r²SCAN levels differed in VASP by 0.02 eV (2% of the gap), and 11 lay on average 0.57 eV over the RPA's, HSE06's 0.36 over, DD-PBE0's 0.04 under and HISS's 0.06 over (19, 12, 1 and 2% of G₀W₀'s gap). The correction for images puts its whole charge at the H, which by a model of two point charges lowers its level by about 0.02 eV.", "lab_check": "We found no measured thermodynamic level or formation energy of this defect in an amorphous film, so those and their trends with composition are unchecked. r²SCAN and HSE06 make H a shallow donor in crystalline ZnO, In₂O₃ and β-Ga₂O₃, as H or muonium is observed to be, while DD-PBE0 and HISS put its (+1/−1) level 0.3 eV under β-Ga₂O₃'s conduction edge. In dense amorphous InGaZnO₄ each method makes the lowest H⁺ stabler than the lowest H⁻ up to the conduction edge, in all eight cells, and in HSE06 no neutral atom was stable at any of 58 sites, as measured carriers and muons imply. A hydroxyl beside two trapped electrons, which was searched after that check, is stabler than the cell's lowest H⁺ at the edge in one of them in DD-PBE0 and HISS, and in none in r²SCAN or HSE06. With no bar set, H⁻'s filled level there (at the 50 or so sites where it stood out from the valence band) was on average 27% shallower in HSE06 than a measured state that grows with H but may be OH's, and 3 to 6% deeper in HISS and DD-PBE0. Five of hydrogen's harmonic wavenumbers in crystalline ZnO and In₂O₃ were 5.3% from measured ones in r²SCAN (root mean square, with the stretches' anharmonicity taken out), which just misses our bar of 5%. HSE06's gap of amorphous InGaZnO₄ is 21% under measured ones, and DD-PBE0's and HISS's are 8 to 9% over.", "cell": {"atoms": "In24 Ga48 O108", "side_Å": 13.02, "film's_density_g/cm³": 5.82}, "site": "cell 1, site 152, an O that was chosen at random, apart from its cell's others, but its defect then led to a lower form of the cell, in which it needn't be a typical one", "cell's_gap_eV": {"r²SCAN": 1.91, "HSE06": 2.98, "DD-PBE0": 4.02, "HISS": 3.96, "HSE06, relaxed": 3.03}, "calculated_static_permittivity_in_the_correction": 12.8, "charges": [{"charge": "+1", "starting_structures": "58, of which 6 went to another place or bonding", "hydrogen_is": "a hydroxyl", "hydrogen": [{"nearest_O_Å": 0.989, "next_O_Å": 1.8, "between_those_O_Å": 2.72, "nearest_O's_metals": "In at 2.16 Å (6 O), In at 2.20 Å (5 O), Ga at 2.26 Å (6 O)", "Bader_charge_e": 0.6}], "from_the_chosen_site_Å": 2.67, "film's_change": {"furthest_move": "Ga by 0.64 Å", "move_over_0.5_Å": "1 Ga", "bonds_broken": "1 Ga–O", "bonds_made": "1 Ga–O"}, "atoms_within_3.5_Å_xyz": "H 0.00 0.00 0.00; O 0.02 0.90 -0.41; O 0.30 -1.77 0.03; Ga 1.29 -1.12 -1.50; In 0.00 2.02 1.48; O -2.43 -0.50 -0.42; In -1.42 0.58 -2.00; O 2.58 -0.07 -0.54; O -1.80 0.87 1.76; Ga -1.52 -2.24 0.01; O -0.33 -1.24 -2.45; Ga 2.03 1.76 -0.96; O 1.93 2.29 0.91; O 1.73 0.73 -2.66; Ga -3.21 0.91 0.59", "H's_wavenumbers_cm⁻¹": [3256, 1187, 958], "a_lower_form_one_hop_away": {"hop": "the proton moves to another O", "barrier_in_r²SCAN_eV": 0.92}, "to_add_for_a_free_energy_eV": {"for its H, against 0.05 bar of H₂": {"100 °C": 0.45, "250 °C": 0.58}}}, {"charge": "0", "searched_without": "any start from the hydroxyl beside trapped electrons, which with one electron may be a form too, and the lowest", "starting_structures": "2, of which 2 gave electrons to the conduction band", "no_form": "r²SCAN found none here, and the hybrids weren't tried."}, {"charge": "−1", "searched_as": "H⁻ on metal", "starting_structures": "45, of which 7 went to another place or bonding and 5 gave electrons to the conduction band", "hydrogen_is": "H on metal", "hydrogen": [{"nearest_O_Å": 2.587, "its_metals": "In at 1.84 Å (5 O), Ga at 2.15 Å (4 O)", "Bader_charge_e": -0.45}], "from_the_chosen_site_Å": 2.87, "film's_change": {"furthest_move": "O by 0.77 Å", "move_over_0.5_Å": "1 O", "bonds_broken": "1 In–O", "bonds_made": "2 Ga–O"}, "atoms_within_3.5_Å_xyz": "H 0.00 0.00 0.00; In -0.73 1.44 -0.89; Ga 0.90 -1.49 1.26; O 2.42 -0.88 0.30; O -0.27 -2.66 0.47; O 0.42 -0.54 2.77; O -1.42 2.19 1.21; O -2.81 0.69 -0.58; O 1.06 2.34 -1.57; Ga 2.45 -1.02 -1.58; O -0.68 0.78 -2.99; O -0.61 -2.07 -2.35; Ga -2.96 1.20 1.15; O 1.77 -0.16 -2.97", "H's_wavenumbers_cm⁻¹": [1347, 684, 636], "highest_filled_Kohn–Sham_level_with_over_8%_on_H,_where_near_or_over_the_valence_edge_eV": {"r²SCAN": -1.45, "HSE06": -2.33, "DD-PBE0": -3.32, "HISS": -3.14, "HSE06, relaxed": -2.28}, "to_add_for_a_free_energy_eV": {"for its H, against 0.05 bar of H₂": {"250 °C": 0.4}}}, {"charge": "−1", "searched_as": "a hydroxyl beside two trapped electrons", "starting_structures": "96, of which 19 gave electrons to the conduction band, 24 went to another place or bonding and 4 trapped their charge elsewhere in the film", "hydrogen_is": "a hydroxyl", "hydrogen": [{"nearest_O_Å": 0.978, "next_O_Å": 1.93, "between_those_O_Å": 2.79, "nearest_O's_metals": "Ga at 2.09 Å (5 O), In at 2.22 Å (6 O), Ga at 2.30 Å (5 O)", "Bader_charge_e": 0.6}], "trapped_electrons": {"of_the_highest_filled_level": "In with 3 O has 21% (and gains 0.64 e), Ga with 3 O has 19% (and gains 0.56 e)", "closest_of_those_metals": "In–Ga at 2.69 Å, against 3.33 in the perfect film"}, "from_the_chosen_site_Å": 2.92, "film's_change": {"furthest_move": "O by 3.06 Å", "move_over_0.5_Å": "2 O and 1 Ga", "bonds_broken": "2 In–O and 2 Ga–O", "bonds_made": "2 In–O and 3 Ga–O"}, "atoms_within_3.5_Å_xyz": "H 0.00 0.00 0.00; O 0.57 0.61 0.51; O -0.15 -1.09 -1.58; O -0.07 -1.78 1.47; Ga 1.18 -0.55 2.13; In -0.45 2.51 -0.03; Ga 2.60 0.09 -0.44; O -0.33 1.74 -2.09; In 0.60 -2.74 -0.34; O -2.42 1.58 0.31; Ga 0.63 0.16 -2.86; O 2.35 -1.71 -0.67; O 2.20 0.88 -2.02; Ga -1.78 -1.16 -2.38; O 2.86 0.19 1.44", "H's_wavenumbers_cm⁻¹": [3509, 1098, 771], "trapped_electrons'_Kohn–Sham_level_eV": {"r²SCAN": -1.27, "HSE06": -1.99, "DD-PBE0": -2.93, "HISS": -2.65, "HSE06, relaxed": -2.0}, "to_add_for_a_free_energy_eV": {"for its H, against 0.05 bar of H₂": {"100 °C": 0.45}}, "relaxed_at_+1,_in_r²SCAN_at_the_lower_cutoff": {"over_the_form_given_at_+1_eV": 1.59, "film's_furthest_atom_from_its_first_place_Å": 3.08}}], "notes": ["Adding this defect and undoing it lowered the cell by 0.17 eV in r²SCAN, so the search began again from the lower cell, in which the chosen O may have moved, and all values are counted from that.", "In the second form at −1, the film doesn't go back once the defect is undone, but in r²SCAN stays 1.94 eV over where it began."], "note_on_the_runs": "A run of rough relaxations has up to four, with the time of all and the steps of the longest.", "run_times": ["rough r²SCAN relaxations of a search, in our DFT code, 88 runs (180 to 181 atoms): 82 to 2,377 s each on 4 vCPUs (AMD EPYC, AMD EPYC 9755, Intel Xeon).", "relaxations with a learned potential, and not DFT, 4 runs (181 atoms): 7 to 10 s each on one shared H100.", "r²SCAN relaxation and single point, in our DFT code, 4 runs (180 to 181 atoms): 244 to 418 s each on 8 vCPUs (AMD EPYC, AMD EPYC 9755, Intel Xeon).", "single points in HSE06, DD-PBE0, HISS, with the search for lower states, in our DFT code, 4 runs (180 to 181 atoms): 39 to 41 s each on one H100.", "HSE06 relaxation and single point, in our DFT code, 4 runs (180 to 181 atoms): 22 to 38 s each on one H100.", "r²SCAN force constants by finite differences, in our DFT code, 3 runs (181 atoms): 358 to 854 s each on 8 vCPUs (AMD EPYC 9755).", "the molecule H₂ in each method, in our DFT code (2 atoms): 43 s on one H200.", "rough r²SCAN relaxations of a search, in our DFT code, 2 runs (180 to 181 atoms): 12 to 16 s each on one H100.", "r²SCAN relaxation and single point, in our DFT code, 2 runs (180 to 181 atoms): 12 to 13 s each on one H100.", "rough r²SCAN relaxations of a search, in our DFT code (180 atoms): 9 s on one H200.", "single points in r²SCAN, HSE06, DD-PBE0, HISS, with the search for lower states, in our DFT code (180 atoms): 153 s on one H100.", "single points in HSE06, with the search for lower states, in our DFT code (180 atoms): 39 s on one H100.", "r²SCAN relaxation and single point, in our DFT code (180 atoms): 16 s on one H200."]}